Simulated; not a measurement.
{"molecule": "BCpCl2", "what": "The cross section and rate for the ionisation of dichloro(cyclopentadienyl)borane by electrons, with its polarisability, in the gas", "formula": "C5H5BCl2", "ligands": {"Cp": "cyclopentadienyl"}, "about": "Each species is calculated as one molecule in vacuum, in its lowest form found. Molecules are chosen to fill series, and some have never been made.", "series": ["The ions of MCpCl2, in the gas", "The ions of BCl2X, in the gas"], "method": {"structure": "The lowest form found of the neutral, a singlet, from starts that the learned potential OrbMol-v2 proposed. It was relaxed in ωB97X-D3(BJ), in PySCF.", "cross_section": "The binary-encounter-Bethe (BEB) model of Kim and Rudd (Phys. Rev. A 50, 3954), a formula with no fitted constant, on the binding and kinetic energies of Hartree–Fock orbitals from PySCF 2.15.1. Those are in def2-TZVP. The level with the largest share (100%) of the orbital that ωB97X-D3(BJ)'s ion lacks is moved to ωB97M-V's vertical ionisation energy, as is any that lies above that, and the others keep Hartree–Fock's energies, which are often too deep. The rates depend strongly on those levels, so they're rougher than the peak. It's the total over all the ions that a collision gives, but leaves out excitation followed by autoionisation. Orbitals of like energies are listed together. Atoms beyond Ne have that basis uncontracted, and SBKJC core potentials, after Huo and Kim (Chem. Phys. Lett. 319, 576). Ionisation from those cores is left out.", "on_G₀W₀'s_levels": "The same sum, on ωB97X-D3(BJ)'s orbitals in that basis, with their binding energies from PySCF's G₀W₀ (density-fitted, by analytic continuation), and with no level moved. Each estimates a band of the photoelectron spectrum, without spin–orbit coupling, though beyond about 20 eV a real band often breaks up into satellites. Levels that DFT puts deeper than 40 eV only keep DFT's energies, and are marked so. A level's make-up is Löwdin's, in the free atoms' orbitals.", "dipole_and_polarisability": "ωB97M-V without its VV10 term, in PySCF, with all electrons in x2c-TZVPPall and diffuse functions. The polarisability is the electronic part alone, from the dipole in small static fields."}, "checks_against_measurements": ["On 13 measured peak cross sections of main-group molecules (etchants, CO2 and halides of Si, Ga, Ge and Sn), BEB on Hartree–Fock's levels is off by a mean of 1.54 Å² (20.6%), and it misses the limits that were set beforehand (20% in values, 50% in their differences, and 85% of those with the right sign). Its mean signed error is -9.8%, and its largest is 3.71 Å². Its differences between related molecules are 38% off, and 10 of the 11 that are clearly not zero have the right sign. On those 13, BEB on G₀W₀'s levels is off by 22.7%, and misses the limits too. On 7 more (alcohols, oxides of nitrogen and C2H2), which are too few to judge, the two are off by 12.5% and 20.6%, or 16.1% and 19.5% with a rough value for SiMe4.", "The rates, and the cross sections away from the peak, aren't checked.", "On 240 measured photoelectron bands up to 20 eV, of 50 small closed-shell molecules with no metal (matched in order), G₀W₀ is off by a mean of 0.24 eV (1.6%) and at most 1.0 eV, which passes the limit of 3% that was set beforehand. On 58 measured first bands of closed shells, many with heavy atoms, G₀W₀ is off by a mean of 0.15 eV (1.3%) and at most 0.5 eV, which passes the limit of 3% that was set beforehand. Radicals' aren't checked.", "On 16 measured polarisabilities (of hydrides, halides, three metallocenes and OsO4), ωB97M-V is off by a mean of 0.31 Å³ (3.6%), which passes the limit of 6% that was set beforehand, as do its trends. It had no case like this one, so this counts as unchecked."], "vertical_ionisation_energy_eV": {"ωB97M-V": 8.65, "PBE0-D3(BJ)": 8.58, "r²SCAN-D4": 8.51, "B2GP-PLYP-D3(BJ)": 8.72, "CCSD(T)": 8.9}, "Hartree–Fock_orbitals_[binding_eV,kinetic_eV,electrons]": [[8.7, 29.4, 2, "moved to the ionisation energy"], [11.2, 29.5, 2], [12.2, 25.6, 2], [12.7, 25.8, 4], [13.6, 27.6, 2], [14.1, 32.2, 2], [14.4, 31.1, 2], [14.8, 33.2, 2], [15.6, 31.1, 4], [16.5, 25.0, 2], [18.3, 27.3, 2], [19.3, 26.4, 2], [20.2, 34.6, 2], [21.0, 36.3, 2], [26.5, 40.7, 4], [29.8, 15.7, 2], [30.9, 19.9, 2], [31.9, 34.1, 2], [209.9, 296.9, 2], [305.9, 435.9, 10]], "BEB_cross_section_Å²": {"10 eV": 0.269, "12 eV": 0.748, "15 eV": 2.39, "20 eV": 6.28, "30 eV": 12.1, "50 eV": 17.1, "70 eV": 18.1, "100 eV": 17.6, "200 eV": 13.8, "500 eV": 8.04, "1000 eV": 4.86}, "its_peak": {"eV": 74, "Å²": 18.1}, "BEB_rate_coefficient_for_Maxwellian_electrons_m³_per_s": {"kT = 2 eV": {"value": 4.7e-16, "with_the_methods'_highest_and_lowest_ionisation_energies": [4.2e-16, 5e-16]}, "kT = 3 eV": {"value": 3.6e-15, "with_the_methods'_highest_and_lowest_ionisation_energies": [3.4e-15, 3.7e-15]}, "kT = 5 eV": {"value": 2.3e-14, "with_the_methods'_highest_and_lowest_ionisation_energies": [2.2e-14, 2.4e-14]}, "kT = 10 eV": {"value": 1.2e-13, "with_the_methods'_highest_and_lowest_ionisation_energies": [1.2e-13, 1.2e-13]}}, "on_G₀W₀'s_levels": {"G₀W₀_levels_[binding_eV,kinetic_eV,electrons,make-up]": [[8.8, 31.4, 2, "95% C 2p"], [10.7, 31.4, 2, "67% C 2p, 22% Cl 3p"], [11.6, 25.9, 2, "96% Cl 3p"], [12.0, 26.3, 4, "74% Cl 3p, 22% C 2p"], [12.7, 30.4, 2, "44% C 2p, 41% Cl 3p"], [13.2, 33.8, 4, "58% C 2p, 20% Cl 3p"], [13.7, 28.8, 2, "41% C 2p, 36% Cl 3p"], [14.2, 35.7, 2, "69% C 2p, 25% H 1s"], [14.5, 27.1, 2, "57% Cl 3p, 21% C 2p"], [15.2, 25.2, 2, "38% C 2p, 36% Cl 3p"], [16.9, 27.6, 2, "37% Cl 3p, 27% C 2p"], [17.6, 27.0, 2, "56% C 2p, 25% H 1s"], [18.1, 35.3, 2, "50% C 2p, 23% C 2s"], [18.6, 36.9, 2, "43% C 2p, 25% C 2s"], [22.8, 41.4, 4, "53% C 2s, 28% C 2p"], [25.3, 15.9, 2, "78% Cl 3s, 20% B 2p"], [26.2, 24.3, 2, "49% Cl 3s, 21% C 2s"], [27.0, 30.5, 2, "45% C 2s, 23% Cl 3s"], [189.2, 296.4, 2, "99% B 1s", "DFT's"], [279.9, 435.4, 10, "99% C 1s", "DFT's"]], "BEB_cross_section_Å²": {"10 eV": 0.214, "12 eV": 0.769, "15 eV": 3.03, "20 eV": 7.61, "30 eV": 14.2, "50 eV": 19.4, "70 eV": 20.4, "100 eV": 19.6, "200 eV": 15.3, "500 eV": 8.83, "1000 eV": 5.32}, "its_peak": {"eV": 71, "Å²": 20.4}, "BEB_rate_coefficient_for_Maxwellian_electrons_m³_per_s": {"kT = 2 eV": 5.2e-16, "kT = 3 eV": 4.2e-15, "kT = 5 eV": 2.7e-14, "kT = 10 eV": 1.4e-13}, "agreement": "Its first level, at 8.82 eV, is 2% above ωB97M-V's vertical ionisation energy. Its peak is 12% above that on Hartree–Fock's levels, and its rate at kT = 3 eV is 17% above theirs."}, "in_ωB97M-V": {"dipole_moment_D": 1.32, "mean_polarisability_Å³": 14.4}, "atoms_in_ωB97X-D3(BJ)_Å": "B 0.000 0.000 0.000; C -0.617 0.853 -1.172; C -1.979 0.207 -1.308; C -2.058 -0.386 -2.522; C -0.825 -0.130 -3.270; C 0.010 0.612 -2.507; H -0.667 1.911 -0.868; H -2.735 0.212 -0.522; H -2.910 -0.957 -2.899; H -0.622 -0.496 -4.279; H 1.013 0.947 -2.776; Cl -0.248 0.511 1.661; Cl 0.870 -1.488 -0.273", "run_times": ["ωB97X-D3(BJ) relaxations of a neutral species, with its vibrations, and its single points in four functionals and with spin–orbit coupling, and its ions at that structure, its Hartree–Fock orbitals and its dipole in small fields, in PySCF (13 atoms): 342 s on 8 vCPUs (AMD EPYC).", "ωB97X-D3(BJ) single points of a neutral and its cation, with the neutral's Hartree–Fock orbitals and G0W0 levels, in PySCF (13 atoms): 176 s on 8 vCPUs (AMD EPYC)."]}